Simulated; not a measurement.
{"series": "Films of NbZn3 (space group Pm-3m) with diffuse faces", "what_changes": "the face and the current's direction", "about": "These values are gathered from the members' own records, and the series may have further members that aren't given here. A pair of members is compared in the methods that have both. The methods disagree on it if two put it in opposite orders, each by more than any stated margin, and it's otherwise too close to tell if one is within that margin. Signs are counted likewise. A percentage is null where the mean size is within the margin. Agreement between methods doesn't show that they're right.", "quantities": [{"quantity": "the resistivity at 10 nm and 295 K, in µΩ cm", "methods_and_checks": ["Plane-wave PAW DFT, on perfect crystals, each at its functional's own 0 K lattice. Each film or square line is a flawless single crystal at 295 K, with the bulk's bands, and with walls that are assumed to scatter every electron diffusely. Grain boundaries, liners, surface states and confinement are left out, so the narrowest widths only show that model's limit. It's solved in the relaxation-time approximation, in which each state takes the transport time of the nearest patch of the Fermi surface in the bulk's full Boltzmann solution for scattering by phonons. A mean is over 192 evenly spread orientations, as for long grains in series. This model passed its lab check on elemental metals' films. With diffuse faces the main method differed from 16 measured rises in resistivity of thin single-crystal films, of 6 elemental metals and nearly all from one laboratory, by 39% on average (12 too low), where our limit for passing is 50%, and gave about half of the one magnet's. It differed from 12 less certain values by a factor of 1.5 on average. An earlier study of this model missed a stricter limit on more films. Lines are unchecked. No compound has a firm check. The indices count a conventional cell whose a, b and c are 3.90, 3.90 and 3.90 Å."], "members": [{"member": "(001), with the current along [100]", "r²SCAN": 18.3, "PBEsol": 17.0, "RPBE": 19.2, "r²SCAN with spin–orbit coupling": 18.4}, {"member": "(001), with the current at right angles to [100]", "r²SCAN": 18.3, "PBEsol": 17.0, "RPBE": 19.2, "r²SCAN with spin–orbit coupling": 18.4}, {"member": "(110), with the current along [001]", "r²SCAN": 20.4, "PBEsol": 19.2, "RPBE": 21.3, "r²SCAN with spin–orbit coupling": 20.5}, {"member": "(110), with the current at right angles to [001]", "r²SCAN": 17.7, "PBEsol": 16.7, "RPBE": 18.9, "r²SCAN with spin–orbit coupling": 17.8}, {"member": "(111), with the current along [10-1]", "r²SCAN": 17.2, "PBEsol": 16.2, "RPBE": 18.4, "r²SCAN with spin–orbit coupling": 17.3}, {"member": "(111), with the current at right angles to [10-1]", "r²SCAN": 17.2, "PBEsol": 16.2, "RPBE": 18.4, "r²SCAN with spin–orbit coupling": 17.3}], "agreement": {"margin": 0.2, "all methods": {"on_each_member's_sign": {"agree": 6, "disagree": 0}, "on_each_pair's_order": {"agree": 13, "disagree": 0, "too_close_to_tell": 2}}, "PBEsol against r²SCAN": {"on_each_member's_sign": {"agree": 6, "disagree": 0}, "on_each_pair's_order": {"agree": 13, "disagree": 0, "too_close_to_tell": 2}, "mean_difference": -1.13, "mean_absolute_difference_as_percent_of_the_mean_size": 6.2, "mean_absolute_difference_in_changes_between_members_as_percent_of_their_mean_size": 13.1}, "RPBE against r²SCAN": {"on_each_member's_sign": {"agree": 6, "disagree": 0}, "on_each_pair's_order": {"agree": 13, "disagree": 0, "too_close_to_tell": 2}, "mean_difference": 1.05, "mean_absolute_difference_as_percent_of_the_mean_size": 5.8, "mean_absolute_difference_in_changes_between_members_as_percent_of_their_mean_size": 13.6}, "r²SCAN with spin–orbit coupling against r²SCAN": {"on_each_member's_sign": {"agree": 6, "disagree": 0}, "on_each_pair's_order": {"agree": 13, "disagree": 0, "too_close_to_tell": 2}, "mean_difference": 0.1, "mean_absolute_difference_as_percent_of_the_mean_size": 0.5, "mean_absolute_difference_in_changes_between_members_as_percent_of_their_mean_size": 0.0}}}]}